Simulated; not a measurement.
{"formula": "Gd2MgIrO6", "space_group": "P2_1/c", "property": "lattice thermal conductivity", "of": {"temperature_K": 300}, "method": {"name": "the phonons' Boltzmann equation with three-phonon, four-phonon and isotope scattering but none by electrons or spins, and wave-like tunnelling between branches, on forces from r²SCAN", "program": "The DFT code, phono3py 4.13 and FourPhonon 1.3, with our own scripts for the force constants", "known_error": "Our test against measurement left out runs that failed such a check."}, "notes": ["The crystal is taken as perfectly ordered, and any mixing of its elements on one kind of site, as in a solid solution, would usually lower the conductivity, and greatly if their masses differ widely.", "The forces are those of the ferrimagnetic state that was calculated, at 0 K. Heat that the spins carry is left out, and so is their scattering of phonons. That scattering would lower the lattice's part, above all where the spins are disordered. In our test at 300 K, MnF₂, MnO and MnTe, and NiO and Fe₂O₃ with a U, came out at 0.7 to 1.4 times their measured conductivities, but Cr₂O₃ at 3.4 times.", "As calculated, the crystal has no gap, or one of under 0.1 eV. Heat that electrons carry, which is most of a good metal's, is left out, and so is their scattering of phonons.", "Wavevectors q are in the reciprocal axes of the conventional cell.", "The values leave out spin–orbit coupling.", "The remaining notes are on the crystal's structure and ground state.", "The ground state's two gaps alone don't show whether spin–orbit coupling has inverted the bands.", "The magnetic orders were compared without spin–orbit coupling, which is strong on Ir, and can change which is lowest.", "r²SCAN can choose the wrong magnetic order, or give one to a crystal that really has none."], "caution": "Some of these results are doubtful; see the notes after them.", "values": {"conductivity_W_per_m_K": null}, "structure": {"cell": {"a": 5.354, "b": 5.706, "c": 9.354, "beta": 125.04}, "sites": [["Gd", "4e", 0.2704, 0.0707, 0.7475], ["Mg", "2a", 0, 0, 0], ["Ir", "2d", 0.5, 0, 0.5], ["O", "4e", 0.1426, 0.0354, 0.2529], ["O", "4e", 0.2466, 0.6988, 0.0569], ["O", "4e", 0.3719, 0.2024, 0.0562]], "relaxed_in": "r²SCAN", "starting_structure": "a calculated one from the Materials Project"}, "ground_state": {"method": "r²SCAN", "program": "dft", "energy_above_hull_meV_per_atom": 13, "magnetic_order": "ferrimagnetic", "kind_of_order_is_decided_in_this_method": false}, "notes_on_the_results": {"notes": ["The conductivity isn't settled, since the fitted force constants miss the harmonic forces by 5.8%, where the limit is 5%. That is a failure of the fit, which in a magnet or a metal can come of the electrons changing their state as the atoms move.", "The fitted force constants miss the cubic forces by 36.5%, where the limit is 25%. That is a failure of the fit, which in a magnet or a metal can come of the electrons changing their state as the atoms move. The solution itself came to 5.40 W/(m K), as a mean over directions. That and the figures below may be far off, and count as no values. The force constants were fitted to the forces in 70 randomly displaced supercells, without the long-range forces of Born charges, for which the crystal's gap in r²SCAN is too narrow.", "By direction, the solution came to 5.35 W/(m K) along a, 5.22 along b and 5.88 along c, and its principal values are 5.09, 5.22 and 5.88. The lowest lies along the normal to b and c.", "The heat capacity is 2.81 MJ/(m³ K). In displacements as large as classical thermal motion's, the cubic forces are 17% of the harmonic ones. The strongest bonds set that figure, which says little of a loosely held atom. Over all the modes, most of which carry little heat, the phonons' widths are on average 2.0% of their frequencies. Four-phonon collisions make 3% of the scattering of those that carry the heat.", "Half of the heat is carried by phonons below 50 cm⁻¹, and nine tenths below 125, in a spectrum that reaches 679. Half is carried by free paths of over 66 nm, in modes that hold 0.46% of the heat capacity. Half is carried by phonons that are faster than 2.6 km/s, and half by those that live longer than 18 ps. These medians follow whichever modes still carry the heat, so more scattering can raise them.", "By frequency, 49% of the heat is carried below 50 cm⁻¹, and from there, in steps of 25 cm⁻¹, the shares are 27, 11, 3, 2, 2, 0, 0 and 1%, with 4% above 250. By branch, counted from the lowest at each wavevector, the first 6 carry 24, 24, 32, 4, 2 and 1%, and the other 54 together 13%.", "These are the 8 modes with the largest shares of the heat on this mesh of 315 wavevectors, each with its number of equivalent wavevectors, its frequency, speed and lifetime, and their joint share: branch 3 at q = (1/9, 0, −2/9), ×2, 44 cm⁻¹, 4.9 km/s, 60 ps, 5.6%; branch 3 at q = (1/9, 0, −1/45), ×2, 41 cm⁻¹, 5.0 km/s, 59 ps, 5.5%; branch 3 at q = (0, 1/7, 0), ×2, 45 cm⁻¹, 5.1 km/s, 36 ps, 4.1%; branch 3 at q = (0, 0, 1/5), ×2, 47 cm⁻¹, 5.0 km/s, 32 ps, 3.1%; branch 3 at q = (1/9, 1/7, −1/45), ×4, 61 cm⁻¹, 4.9 km/s, 18 ps, 2.9%; branch 3 at q = (0, 1/7, 1/5), ×4, 65 cm⁻¹, 4.5 km/s, 19 ps, 2.7%; branch 3 at q = (1/9, 1/7, −2/9), ×4, 64 cm⁻¹, 4.6 km/s, 18 ps, 2.5%; branch 1 at q = (0, 0, 1/5), ×2, 25 cm⁻¹, 2.9 km/s, 68 ps, 2.3%. The modes nearest Γ also stand for the longer waves that the mesh misses, so their shares, and those of the lowest frequencies, depend on the mesh.", "It would be 3% higher without four-phonon scattering, 1% higher with one isotope of each element, and the same by relaxation times. Tunnelling between modes gives 5% of it, or 0.29 W/(m K), which is left out of the shares of the heat above. Our own correction for the longest sound waves, which phono3py's mesh samples poorly, gives 18% of the conductivity. In grains of 100 nm, whose walls scatter every phonon, it is 3.32 W/(m K), or 61% as much. That includes 0.29 W/(m K) of tunnelling, which was calculated again with the walls' scattering added to the modes' widths. Of the heat in those grains, tunnelling aside, half is carried below 64 cm⁻¹ and nine tenths below 163, and the lowest three branches carry 67%. With tunnelling, the conductivity within such a grain is 3.25 W/(m K) along a, 3.38 along b and 3.46 along c. Tunnelling isn't calculated again for the mean values without four-phonon scattering and with one isotope of each element, but is held at 0.29 W/(m K).", "By the fitted force constants, the lowest optical mode at Γ is 71 cm⁻¹, with 73% of its kinetic energy on Gd and 17% on Ir; and the lowest mode of the waves that double the cell, at q = (0, 0, 1/2), is 55 cm⁻¹, with 58% of its kinetic energy on Gd, 26% on Ir and 14% on O. A mode can be low because its atoms are heavy, so these shares needn't show which atom is held most loosely.", "A separate calculation of its harmonic spectrum, by frozen waves, found no imaginary mode at its own wavevectors.", "The remaining notes are on the crystal's structure and ground state.", "The magnetic order is undecided, since the lowest states are too close to rank with confidence.", "The gap depends on the order: in r²SCAN and on the same k-points, another state, with opposed spins and no net moment, has a gap that is 0.19 eV wider.", "Without a U, the gap in r²SCAN of a compound with moments on an open d shell can be several times too narrow."]}, "run_times": {"this_property": ["Drawing of randomly displaced supercells: 2 s on 4 vCPUs (AMD EPYC).", "r²SCAN single point, 74 runs (spin-polarised): from 78 s (60 atoms, 30 k-points) to 13 min (100 atoms, 48 k-points) on 16 vCPUs (AMD EPYC), summing to 5.1 h.", "phono3py and FourPhonon, phonon Boltzmann transport with three-phonon scattering and randomly sampled four-phonon processes, after a fit of force constants to given forces (20 atoms, 315 three-phonon q-points): 6.8 min on 16 vCPUs (AMD EPYC).", "Together these used 84 vCPU-hours."]}}